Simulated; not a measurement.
{"property": "binding of a point defect to a dislocation", "host": "GaSb", "host_structure": "zinc-blende", "dislocation": "30° Shockley partial", "burgers_vector": "1/6⟨112⟩, 2.50 Å long", "line": "⟨110⟩", "glide_plane": "{111}", "core": "Ga core", "form": "glide set, with its core atoms paired along the line", "defect": "Mn in place of Ga", "series": ["Substitutes for Ga, and its vacancy, at the 30° Shockley partial (Ga core) in GaSb, by defect", "Mn in place of Ga at the dislocations of GaSb, by dislocation"], "definition": "The defect's energy in the perfect crystal less that at its best place found at the core, each over the same cell without it, so that a positive value means attraction. The defect is defined by the atoms added and removed, and may take any shape. The main value has the Fermi level at the middle of each method's own gap, and on each side the charge that HSE06 makes stable there, among those found. The cores' own bands keep their filling.", "cell": "A periodic cell of 576 atoms, 17.3 Å long along the line, has two straight dislocations of opposite sign, joined by a ribbon of intrinsic stacking fault. Each lies 21 Å from the nearest other, and the cell was strained to cancel its mean stress, except along the line. The two cores are chemically unlike, and can carry opposite charges, which shifts each one's electrostatic potential. One dislocation takes the defect.", "method": "Plane-wave PAW DFT in our DFT code, at 0 K, with no vibrations or spin–orbit coupling. Every run has a cutoff of 330 eV (the middle of its fade, and below the program's default for many elements), with our DFT code's larger frozen core for Sb, and Gaussian smearing of 0.01 eV. r²SCAN relaxed the structures, at its own lattice. The values in HSE06 and a dielectric-dependent r²SCAN hybrid (6.4% exact exchange, which is 1/ε∞ in r²SCAN) are single points on those. Each supercell's energy follows our DFT code's search for lower electronic states, magnetic ones included. The reference is a perfect supercell of 576 atoms with the same length along the line. Forces are under 0.02 eV/Å, at the k-point (¼, ¼, ¼). Charged cells have Kumagai and Oba's correction, with r²SCAN's static permittivity (a mean of 16.8), and the two cells are aligned by the potential at the atoms farthest from the cores. A charge counts only where our own test finds its carriers bound to the defect, and not spread through the cell or along a core. A carrier that only a hybrid's own relaxation would trap is missed.", "search": "At the core the learned potential PET-OMat made 62 relaxations, from unlike sites and from random leaps. At each charge of the main search another learned potential relaxed 42 starts. DFT relaxed 17 structures: the lowest of those and some sites picked for their strain or bonding, and at other charges its own lowest and some with a bond opened. The perfect crystal was searched likewise, with 5 in DFT.", "known_errors": "This kind of calculation missed its small check against measurements. In Si, r²SCAN binds neutral O 44% and neutral B 90% more strongly than measured, and neutral Au 53% more weakly, though measurements average over sites. A weaker check of sites, mostly against images of nitride alloys, passed with 9 of 10: in eight cases in GaN, AlN and diamond (four from one experiment) r²SCAN puts the solute on the observed side of the core, as its size alone would, and in GaN it picks the dislocation that gathers more Al, but not the one that gathers more Mg. Binding energies in other hosts, and the charge levels, are unchecked. In 15 repeats, a cell with 1.8 times the atoms changed r²SCAN's binding by 0.025 eV (3%) on average, and by up to 0.08 eV (20%) for a charged dopant in GaAs. In 5, a longer line changed it by 0.016 eV (1%) on average. In 29 random cases, two searches from different seeds, one twice as wide and neither with exchanges of atoms, gave main values within 0.05 eV in 25. For a vacancy and an interstitial in SiC they differed by 0.6 and 0.7 eV (19 and 66%). In 6 cases the energy at some charge differed by over 0.1 eV, so the other charges and the levels are less sure. On 67 bindings in 14 semiconductors, r²SCAN in VASP differed by 0.024 eV (2%) on average, and at most by 0.18 eV (43%), for Cu in InP. That leaves out five in which VASP ended in another spin state, and those in which it gave no value. In 58 tests of r²SCAN, PBEsol and RPBE on small cells, these settings gave forces within 0.5% of those at 600 eV with the default cores.", "doubts": ["A charged defect's binding here includes the electrostatic potential of a charged line, which depends on the distance to the other core, and in a real crystal on its screening.", "Some of these results are doubtful; see the notes after them."], "charge": {"at_the_core": -1, "in_the_perfect_crystal": -1}, "binding_energy_eV": {"r²SCAN": 0.17, "HSE06": 0.19, "dielectric-dependent r²SCAN hybrid": 0.18}, "agreement": "All find attraction. They span 0.02 eV, or 11% of their mean size.", "by_charge": {"+2": {"r²SCAN at the core": "leaves holes in a band", "r²SCAN in the perfect crystal": "not calculated"}, "0": {"r²SCAN at the core": "4 Sb at 2.71–2.73 Å, 4.0 μB", "r²SCAN in the perfect crystal": "4 Sb + 5 Ga at 2.65–3.20 Å, 4.0 μB, and metastable, as freeing carriers to a band gains 1.92 eV"}, "−1": {"r²SCAN at the core": "4 Sb at 2.71–2.74 Å, 5.0 μB", "r²SCAN in the perfect crystal": "4 Sb at 2.68 Å, 5.0 μB", "binding_eV": {"r²SCAN": 0.17, "HSE06": 0.19}}, "−2": {"r²SCAN at the core": "leaves electrons in a band", "r²SCAN in the perfect crystal": "not calculated"}}, "charge_levels": {"about": "Transitions between the charges that count, in eV above the perfect crystal's valence edge, so with no shallow, hydrogen-like ones. HSE06 has only the charges that r²SCAN makes stable, or nearly so, in or near its gap, at the core or in the crystal. The core's are given only within the window in which the clean core stays neutral, as judged by the clean array's bands and by opening a bond to trap two carriers.", "r²SCAN": {"crystal's_gap": 0.42, "in_the_perfect_crystal": "none found", "window": [0.09, 0.36], "at_the_core": {"0/−1": 0.14}, "binding_eV_with_the_Fermi_level_at_the_window's_ends": [0.21, 0.17]}, "HSE06": {"crystal's_gap": 0.78, "in_the_perfect_crystal": "none found", "window": [0.1, 0.69], "at_the_core": {"0/−1": 0.16}, "binding_eV_with_the_Fermi_level_at_the_window's_ends": [0.25, 0.19]}}, "structures_in_r²SCAN": {"about": "Of the main states. Atoms are given in Å from the guest, with z along the line, and at the core y normal to {111}. The crystal's nearest neighbours are 2.66 Å apart. A Löwdin charge depends on its basis, and suits only a comparison of the two places.", "clean_core": {"period_ang": 8.67, "in_8.67_ang_of_line": {"rings_of_3_4_5_or_7_atoms": {"5": 3}, "atoms_without_their_four_usual_neighbours": {"Ga bonded to 1 Ga and 3 Sb": 2}}, "shortest_and_longest_bonds_ang": {"Ga–Sb": [2.61, 2.76], "Ga–Ga": [2.51, 2.51]}, "least_and_greatest_bond_angle_deg": [87, 130]}, "at_the_core": {"ang_from_the_core's_middle": 3.7, "side": "away from the extra half-plane (stretched)", "clean_site's_Voronoi_volume_percent_over_the_crystal's": 5.0, "clean_site's_neighbours": {"Sb": 4}, "electron's_potential_energy_at_the_clean_site_over_the_far_atoms'_eV": 0.03, "nearest_atoms": "4 Sb at 2.71–2.74 Å", "ang_off_its_site": 0.06, "host_atoms_that_moved_over_0.3_bonds": 0, "Lowdin_charge_e": 1.0, "moment_added_to_the_cell_muB": 5.0, "guest's_Hirshfeld_moment_muB": 4.45, "charge_correction_eV": 0.04, "atoms": ["Mn 0.00 0.00 0.00", "Sb 0.26 2.63 0.58", "Sb 1.38 -0.93 2.13", "Sb 1.32 -0.99 -2.15", "Sb -2.54 -0.86 -0.57", "Ga 1.54 3.51 -1.58", "Ga -3.85 -0.04 1.56", "Ga 0.15 -0.06 4.31", "Ga 1.31 -3.58 2.07", "Ga 0.13 -0.08 -4.34", "Ga -2.54 -3.52 -0.41", "Ga 3.84 -0.11 -2.08", "Ga 1.31 -3.63 -2.29", "Ga 3.91 -0.11 2.28", "Ga -1.87 3.76 1.73", "Sb -2.44 -0.84 3.81", "Sb 0.47 2.54 -3.86", "Ga 1.72 3.47 2.62", "Ga -3.87 -0.02 -2.76"]}, "in_the_perfect_crystal": {"nearest_atoms": "4 Sb at 2.68 Å", "ang_off_its_site": 0.01, "host_atoms_that_moved_over_0.3_bonds": 0, "Lowdin_charge_e": 0.99, "moment_added_to_the_cell_muB": 5.0, "guest's_Hirshfeld_moment_muB": 4.41, "charge_correction_eV": 0.04, "atoms": ["Mn 0.00 0.00 0.00", "Sb 1.27 -0.90 2.18", "Sb 1.27 -0.90 -2.18", "Sb 0.01 2.68 0.00", "Sb -2.52 -0.90 0.00", "Ga 0.04 -0.02 -4.33", "Ga 0.04 -0.02 4.33", "Ga -3.77 -0.02 -2.15", "Ga -1.23 3.56 -2.15", "Ga -3.77 -0.02 2.15", "Ga -1.23 3.56 2.15", "Ga -2.53 -3.53 0.00", "Ga 1.28 -3.53 2.19", "Ga 1.28 -3.53 -2.19", "Ga 2.49 3.56 0.00", "Ga 3.75 -0.02 2.19", "Ga 3.76 -0.02 -2.19"]}}, "notes_on_the_results": {"doubts": ["Our DFT code warned of gap_may_close in HSE06 and the dielectric-dependent r²SCAN hybrid."]}, "run_times": ["r²SCAN relaxation of the host alone in the dipole's cell, with a search for lower electronic states, in our DFT code (576 atoms): 65 s on one H100.", "a search of a defect's sites and shapes, with the learned potential PET-OMat, 2 runs (576 atoms): 99 to 123 s each on 16 vCPUs (Intel Xeon).", "r²SCAN relaxation of the defect in the dipole's cell, with a search for lower electronic states, in our DFT code, 17 runs (576 atoms): 123 to 226 s each on one H100.", "relaxations with a learned potential, and not DFT, 8 runs (576 atoms): 4 to 10 s each on one shared H100.", "HSE06 single point of the defect in the dipole's cell, with a search for lower electronic states, in our DFT code, 2 runs (576 atoms): 244 to 270 s each on one H100.", "HSE06 single point of the host alone in the dipole's cell, with a search for lower electronic states, in our DFT code (576 atoms): 136 s on one H100.", "r²SCAN relaxation of carriers that the clean core traps, in the dipole's cell, with a search for lower electronic states, in our DFT code, 2 runs (576 atoms): 66 to 72 s each on one H100.", "HSE06 single point of carriers that the clean core traps, in the dipole's cell, with a search for lower electronic states, in our DFT code (576 atoms): 133 s on one H100.", "dielectric-dependent r²SCAN hybrid single point of the defect in the dipole's cell, with a search for lower electronic states, in our DFT code (576 atoms): 274 s on one H100.", "dielectric-dependent r²SCAN hybrid single point of the host alone in the dipole's cell, with a search for lower electronic states, in our DFT code (576 atoms): 178 s on one H100.", "r²SCAN relaxation of the host alone in the perfect supercell, with a search for lower electronic states, in our DFT code (576 atoms): 57 s on one H100.", "r²SCAN relaxation of the defect in the perfect supercell, with a search for lower electronic states, in our DFT code, 5 runs (576 atoms): 106 to 204 s each on one H100.", "HSE06 single point of the defect in the perfect supercell, with a search for lower electronic states, in our DFT code (576 atoms): 316 s on one H100.", "HSE06 single point of the host alone in the perfect supercell, with a search for lower electronic states, in our DFT code (576 atoms): 136 s on one H100.", "dielectric-dependent r²SCAN hybrid single point of the defect in the perfect supercell, with a search for lower electronic states, in our DFT code (576 atoms): 299 s on one H100.", "dielectric-dependent r²SCAN hybrid single point of the host alone in the perfect supercell, with a search for lower electronic states, in our DFT code (576 atoms): 161 s on one H100."]}